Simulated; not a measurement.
{"formula": "Cu2Cr3GeS8", "space_group": "R-3m", "property": "electric field gradients and quadrupole couplings", "method": {"name": "r²SCAN", "program": "dft", "known_error": "In our tests on 74 crystals, none a known magnet or with a U, 83 quadrupole couplings lay typically 10% from the measured ones, but small ones can be far off, and in four salts with nearly degenerate d orbitals Fe's Mössbauer splittings were mostly 1.6 to 3 times too large."}, "notes": ["The gradients are those of the magnetic state, whose order, uneven filling of the orbitals or slight distortion can give a site a gradient or an asymmetry that the structure's symmetry forbids.", "The remaining notes are on the crystal's structure and ground state.", "Without a U, r²SCAN can turn an insulating sulfide or selenide with moments into a metal, as r²SCAN did GaV₄S₈ in our tests, though most such metals had no gap in HSE06 either.", "r²SCAN can give a metal moments that are too large, or that the real one lacks, and can choose the wrong order."], "caution": "Some of these results are doubtful; see the notes after them.", "structure": {"cell": {"a": 6.971, "c": 17.23}, "sites": [["Cu", "6c", 0, 0, 0.3728], ["Cr", "9d", 0.5, 0, 0.5], ["Ge", "3a", 0, 0, 0], ["S", "6c", 0, 0, 0.2417], ["S", "18h", 0.1578, 0.8422, 0.0867]], "relaxed_in": "r²SCAN", "starting_structure": "a guess, made by putting other elements into another crystal's structure, and relaxing or resizing it with learned potentials"}, "values": {"sites": null}, "ground_state": {"method": "r²SCAN", "program": "dft", "energy_above_hull_meV_per_atom": 0, "magnetic_order": "antiferromagnetic"}, "notes_on_the_results": {"notes": ["The gradients are for atoms at rest. Vzz is the tensor's principal value of largest size, in 10²¹ V/m², and η its asymmetry. C_Q is the size of eQVzz/h, for ⁶³Cu, which has spin 3/2 and Q = −220 mb (Stone, IAEA, INDC(NDS)-0833, 2021). A site's number counts its element's sites in the structure's order. None is given as a value, since a gradient at Cu didn't settle.", "The gradient at Cu didn't settle, since its Vzz of about +0.02 changes by 0.10 on a coarser mesh of k-points.", "Vzz at other sites: Cr −0.96, Ge +0.16, S1 +1.47, S2 +4.80.", "At another element's site that isn't called unsure, a coarser mesh of k-points may change the gradient by up to a quarter, or by 0.04 × 10²¹ V/m² where it is small."]}, "run_times": {"this_property": ["r²SCAN single point with electric field gradients, 2 runs (28 atoms, spin-polarised): 24 s (108 k-points) and 41 s (256 k-points) on 16 vCPUs (AMD EPYC)."]}}